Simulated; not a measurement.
{"formula": "C26H32N8O6S2", "space_group": "P-1", "property": "relaxed structure and formation energy", "method": {"name": "r²SCAN+rVV10", "program": "dft", "known_error": "On molecular and organic crystals with hydrogen in our tests, none with a Hubbard U, it put 14 formation energies 0.1 eV per atom below their measured enthalpies, and made volumes 5% too small, on average. Its competing phases and elements may have used any of our builds. Put on one zero, their energies agreed within 0.13 meV per atom in nine of ten, but about one magnetic run in fifty ended in another state."}, "notes": ["The hull is built from a list of measured and predicted phases of these elements, in the same method. Most of those were relaxed by a learned potential and then loosely by DFT, which in a few left the potential's cell as it was.", "The formation energy leaves out zero-point energy, which matters with so much hydrogen, and in our tests those of compounds rich in N–H bonds lay 0.06 to 0.19 eV per atom below their measured enthalpies.", "The cohesive energy is relative to free atoms, and not to free molecules.", "An organic compound can lie far above the hull and still keep, since its bonds change only over high barriers.", "The groups are judged by their atoms' distances, and leave out bonds to metals.", "A label such as C1 counts that element's sites, in the structure's order.", "The formation energy is relative to graphite, H₂ molecules, O₂ molecules, N₂ molecules and orthorhombic S₈.", "Our list of phases has no other structure of this formula, so none was compared.", "In a crystal of molecules, the gap in r²SCAN+rVV10 was typically 35 to 45% narrower than by G₀W₀ in our tests."], "structure": {"cell": {"a": 7.655, "b": 8.003, "c": 12.461, "alpha": 91.64, "beta": 95.03, "gamma": 104.96}, "sites": [["C", "2i", 0.0021, 0.2656, 0.3509], ["C", "2i", 0.0453, 0.7376, 0.9772], ["C", "2i", 0.0673, 0.7249, 0.0886], ["C", "2i", 0.0784, 0.9068, 0.6892], ["C", "2i", 0.0907, 0.6089, 0.6619], ["C", "2i", 0.1295, 0.3186, 0.0736], ["C", "2i", 0.2385, 0.3853, 0.9122], ["C", "2i", 0.2495, 0.7745, 0.1514], ["C", "2i", 0.2567, 0.9475, 0.742], ["C", "2i", 0.2674, 0.6522, 0.7137], ["C", "2i", 0.3495, 0.8221, 0.7535], ["C", "2i", 0.3934, 0.8417, 0.4532], ["C", "2i", 0.4216, 0.1378, 0.4868], ["H", "2i", 0.0289, 0.4769, 0.6312], ["H", "2i", 0.051, 0.1534, 0.7044], ["H", "2i", 0.1418, -0.0041, 0.3561], ["H", "2i", 0.1384, 0.2988, 0.3916], ["H", "2i", 0.1594, 0.787, 0.9313], ["H", "2i", 0.1571, 0.3159, 0.1603], ["H", "2i", 0.2584, 0.8823, 0.2094], ["H", "2i", 0.2696, 0.6659, 0.1979], ["H", "2i", 0.287, 0.8054, 0.5084], ["H", "2i", 0.3211, 0.0803, 0.7704], ["H", "2i", 0.358, 0.811, 0.0987], ["H", "2i", 0.3167, 0.1113, 0.543], ["H", "2i", 0.3699, 0.7424, 0.3878], ["H", "2i", 0.4174, 0.2552, 0.4454], ["H", "2i", 0.4877, 0.8551, 0.7916], ["H", "2i", 0.5108, 0.5085, 0.9046], ["O", "2i", 0.2937, 0.3451, 0.6631], ["O", "2i", 0.3832, -0.0003, 0.4054], ["O", "2i", 0.4226, 0.427, 0.2799], ["N", "2i", 0.0112, 0.9696, 0.3227], ["N", "2i", 0.0763, 0.3348, 0.8557], ["N", "2i", 0.2731, 0.3824, 0.0196], ["N", "2i", 0.3896, 0.4473, 0.8583], ["S", "2i", 0.387, 0.4972, 0.7295]], "relaxed_in": "r²SCAN+rVV10", "before_relaxation": {"source": "a measured one from the Crystallography Open Database", "space_group": "P-1", "cell": {"a": 7.768, "b": 8.123, "c": 12.631, "alpha": 91.16, "beta": 95.69, "gamma": 105.23}, "sites": [["C", "2i", 0.0052, 0.2777, 0.3447], ["C", "2i", 0.0378, 0.7381, 0.9746], ["C", "2i", 0.0635, 0.7306, 0.0847], ["C", "2i", 0.0772, 0.8914, 0.6931], ["C", "2i", 0.0861, 0.5973, 0.6666], ["C", "2i", 0.1361, 0.3214, 0.0741], ["C", "2i", 0.2375, 0.3813, 0.9137], ["C", "2i", 0.2458, 0.7857, 0.1464], ["C", "2i", 0.256, 0.9322, 0.7415], ["C", "2i", 0.2628, 0.6406, 0.715], ["C", "2i", 0.3476, 0.808, 0.7521], ["C", "2i", 0.3883, 0.8449, 0.4567], ["C", "2i", 0.427, 0.1384, 0.4874], ["H", "2i", 0.029, 0.483, 0.6417], ["H", "2i", 0.05, 0.124, 0.7014], ["H", "2i", 0.124, 0.009, 0.35], ["H", "2i", 0.1248, 0.3066, 0.3784], ["H", "2i", 0.1355, 0.7822, 0.9345], ["H", "2i", 0.1564, 0.3183, 0.1494], ["H", "2i", 0.2528, 0.8851, 0.1935], ["H", "2i", 0.2664, 0.692, 0.1891], ["H", "2i", 0.2987, 0.8168, 0.5086], ["H", "2i", 0.3138, 0.0461, 0.7669], ["H", "2i", 0.3374, 0.8162, 0.0969], ["H", "2i", 0.3384, 0.1175, 0.5401], ["H", "2i", 0.359, 0.7507, 0.4015], ["H", "2i", 0.424, 0.2465, 0.4533], ["H", "2i", 0.468, 0.8365, 0.7845], ["H", "2i", 0.485, 0.495, 0.8976], ["O", "2i", 0.2827, 0.3352, 0.6687], ["O", "2i", 0.3793, 0.0007, 0.4081], ["O", "2i", 0.4342, 0.4409, 0.2807], ["N", "2i", 0.0127, 0.9859, 0.3151], ["N", "2i", 0.076, 0.3282, 0.8587], ["N", "2i", 0.2768, 0.3831, 0.0198], ["N", "2i", 0.386, 0.4416, 0.8587], ["S", "2i", 0.3792, 0.4858, 0.7316]]}}, "values": {"formation_energy_eV_per_atom": -0.195, "energy_above_hull_meV_per_atom": 222, "cohesive_energy_eV_per_atom": 4.75, "band_gap_eV": 2.81, "gap_is_direct": false, "least_direct_gap_eV": 2.82, "density_g_per_cm3": 1.4, "volume_Å3_per_atom": 9.91, "magnetic_order": "none", "covalent_groups_of_non_metals_per_formula_unit": {"C11H12N4O2S": 2, "C4H8O2": 1}, "dimensions_of_bonding": 0, "is_polar": false, "nearest_neighbours_Å": {"H–N": 1.01, "C–H": 1.08, "C–N": 1.33, "C–C": 1.38, "C–O": 1.43, "O–S": 1.44}, "neighbours": {"C1, C2, C5, C9 and C11": "1 H at 1.08 Å and 2 C at 1.38 to 1.42 Å (C–C–C 117 to 121°)", "C3 and C4": "1 N at 1.34 to 1.35 Å and 2 C at 1.39 to 1.49 Å", "C6": "1 H at 1.09 Å, 1 N at 1.33 Å and 1 C at 1.38 Å (N–C–C 122°)", "C7": "3 N (1 at 1.33, 1 at 1.34 and 1 at 1.38 Å)", "C8": "3 H at 1.09 Å and 1 C at 1.49 Å", "C10": "2 C at 1.40 Å (120° apart) and 1 S at 1.73 Å", "C12 and C13": "2 H at 1.09 to 1.10 Å (109 to 110° apart), 1 O at 1.43 Å and 1 C at 1.51 Å (O–C–C 110 to 111°)", "H1, H4, H5, H6, H7, H8, H9, H10, H11, H12, H13, H14 and H15": "1 C at 1.08 to 1.10 Å", "H2": "1 N at 1.01 Å, facing 1 O at 2.19 Å (N–H···O 134°)", "H3": "1 N at 1.02 Å, facing 1 O at 1.89 Å (N–H···O 168°)", "H16": "1 N at 1.04 Å, facing 1 N at 1.82 Å (N–H···N 178°)", "O1 and O3": "1 S at 1.44 Å", "O2": "2 C at 1.43 Å (110° apart)", "N1": "2 H at 1.01 and 1.02 Å (118° apart) and 1 C at 1.35 Å", "N2 and N3": "2 C at 1.33 to 1.34 Å (116 to 117° apart)", "N4": "1 H at 1.04 Å, 1 C at 1.38 Å and 1 S at 1.66 Å (C–N–S 125°)", "S": "2 O at 1.44 Å (119° apart), 1 N at 1.66 Å and 1 C at 1.73 Å"}, "lowest_mixture_of_other_formulas": [{"formula": "C", "share_of_atoms": 0.324}, {"formula": "(NH4)2S", "space_group": "Fm-3m", "share_of_atoms": 0.297, "formation_energy_eV_per_atom": -0.377, "structure_is_from": "OQMD"}, {"formula": "(NH4)2CO3·H2O", "space_group": "Pnma", "share_of_atoms": 0.23, "formation_energy_eV_per_atom": -0.855, "structure_is_from": "OQMD"}, {"formula": "NH4CH2O2N", "space_group": "Ibam", "share_of_atoms": 0.149, "formation_energy_eV_per_atom": -0.731, "structure_is_from": "the Materials Project"}], "energy_above_that_mixture_meV_per_atom": 222}, "measured": ["Measured at 110 K: a = 7.768 Å, b = 8.123 Å, c = 12.631 Å, α = 91.16°, β = 95.69° and γ = 105.23° (Aitipamula et al., CrystEngComm, 2012; COD 7207164). The relaxed volume is 4.0% smaller. In the measured cell, the relaxed fractional coordinates put every atom but H within 0.17 Å of its measured place, and every H within 0.27 Å. A measured place of H is often rough, above all where it was found with X-rays, which hardly see H and put it too near the atom that it is bonded to."], "notes_on_the_results": {"notes": ["DFT reaches this structure both by itself and after a learned potential has taken the relaxation's first steps. No distortion of lower symmetry was looked for, except any that an order of spins or orbitals brings, so the crystal may be unstable against one.", "The strongest bonds, judged by their lengths, form separate C₁₁H₁₂O₂N₄S and C₄H₈O₂ groups, and the shortest contact between those is H–N at 1.82 Å. That joins two of one kind of part, and not parts of different kinds. Between atoms other than H it is N–N at 2.87 Å.", "No moments survive from a start with parallel spins.", "The band gap is indirect, from the zone-boundary point k = (0.5, 0, 0) to the zone-boundary point k = (0, 0, 0.5). The least direct gap lies at Γ. Here k is in the reciprocal axes of the conventional cell."]}, "run_times": {"relaxation_and_ground_state": ["The learned potential PET-MAD, first guess at the structure, which DFT may not use (74 atoms): 56 s on 4 vCPUs (AMD EPYC).", "r²SCAN+rVV10 single point, 2 runs (74 atoms, 12 k-points, spin-polarised): 27 to 34 s each on 16 vCPUs (Intel Xeon).", "r²SCAN+rVV10 relaxation, 3 runs (74 atoms): from 43 s (8 k-points, 14 steps) to 74 s (12 k-points, 16 steps) on 16 vCPUs (Intel Xeon), summing to 2.7 min.", "r²SCAN+rVV10 single point with band energies, 2 runs (74 atoms, 18 k-points): 36 s (bands at 38 k-points) and 64 s (bands at 65 k-points) on 16 vCPUs (Intel Xeon).", "Together these used 90 vCPU-minutes."]}}